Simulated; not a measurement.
{"formula": "Ba2Sr6MnTi7O22", "space_group": "Cmm2", "property": "electric field gradients and quadrupole couplings", "method": {"name": "r²SCAN+U (U = 1.7 eV on Mn and 1.4 eV on Ti)", "program": "dft", "known_error": "In our tests on 74 crystals, none a known magnet or with a U, 83 quadrupole couplings lay typically 10% from the measured ones, but small ones can be far off, and in four salts with nearly degenerate d orbitals Fe's Mössbauer splittings were mostly 1.6 to 3 times too large."}, "notes": ["The gradients are for atoms at rest. Vzz is the tensor's principal value of largest size. A coupling is the size of eQVzz/h, for the isotope's tabulated quadrupole moment Q (Stone, IAEA, INDC(NDS)-0833, 2021). A site's number counts its element's sites in the structure's order.", "The gradients are those of the magnetic state, whose order, uneven filling of the orbitals or slight distortion can give a site a gradient or an asymmetry that the structure's symmetry forbids. Where it makes a site's atoms differ, the largest is given. An NQR line leaves out the hyperfine field of that order, which would split it.", "The remaining notes are on the crystal's structure and ground state.", "In our tests on oxides, the gap in r²SCAN with a U missed measured ones by 0.5 eV on average, and was about as often too wide as too narrow.", "r²SCAN+U can choose the wrong magnetic order, or give one to a crystal that really has none."], "caution": "Some of these results are doubtful; see the notes after them.", "structure": {"cell": {"a": 11.183, "b": 11.233, "c": 7.792}, "sites": [["Ba", "4d", 0.2477, 0, 0.0012], ["Sr", "4d", 0.2575, 0, 0.4948], ["Sr", "4e", 0, 0.2567, 0.4949], ["Sr", "4e", 0, 0.2559, 0.0043], ["Mn", "2a", 0, 0, 0.2778], ["Ti", "2a", 0, 0, 0.7297], ["Ti", "2b", 0, 0.5, 0.2492], ["Ti", "2b", 0, 0.5, 0.7473], ["Ti", "4c", 0.25, 0.25, 0.2523], ["Ti", "4c", 0.25, 0.25, 0.7459], ["O", "2b", 0, 0.5, 0.4978], ["O", "2b", 0, 0.5, 0.9968], ["O", "4c", 0.25, 0.25, 0.4996], ["O", "4c", 0.25, 0.25, 0.9926], ["O", "8f", 0.122, 0.1236, 0.7386], ["O", "8f", 0.1231, 0.3756, 0.2509], ["O", "8f", 0.1239, 0.3745, 0.7433], ["O", "8f", 0.127, 0.1304, 0.2507]], "relaxed_in": "r²SCAN+U (U = 1.7 eV on Mn and 1.4 eV on Ti)", "starting_structure": "a calculated one from the Materials Project"}, "values": {"sites": {"Ba": {"Vzz_1e21_V_per_m2": 8.14, "asymmetry": 0.0, "isotope": "137Ba", "quadrupole_coupling_size_MHz": 46.4, "highest_NQR_line_MHz": 23.2}, "Sr1": {"Vzz_1e21_V_per_m2": 1.36, "asymmetry": 0.52, "isotope": "87Sr", "quadrupole_coupling_size_MHz": 10.0, "highest_NQR_line_MHz": 1.63}, "Sr2": {"Vzz_1e21_V_per_m2": 2.0, "asymmetry": 0.89, "isotope": "87Sr", "quadrupole_coupling_size_MHz": 14.8, "highest_NQR_line_MHz": 2.3}, "Sr3": {"Vzz_1e21_V_per_m2": 2.88, "asymmetry": 0.43, "isotope": "87Sr", "quadrupole_coupling_size_MHz": 21.3, "highest_NQR_line_MHz": 3.49}, "Mn": {"Vzz_1e21_V_per_m2": 14.9, "asymmetry": 0.05, "Vzz_axis": "along c", "isotope": "55Mn", "quadrupole_coupling_size_MHz": 119, "highest_NQR_line_MHz": 35.6}, "Ti1": {"Vzz_1e21_V_per_m2": 12.6, "asymmetry": 0.1, "isotope": "49Ti", "quadrupole_coupling_size_MHz": 75.3, "highest_NQR_line_MHz": 16.1}, "Ti2": {"Vzz_1e21_V_per_m2": -0.24, "asymmetry": 0.8, "isotope": "49Ti", "quadrupole_coupling_size_MHz": 1.41, "highest_NQR_line_MHz": 0.282}, "Ti3": {"Vzz_1e21_V_per_m2": -1.54, "asymmetry": 0.37, "isotope": "49Ti", "quadrupole_coupling_size_MHz": 9.2, "highest_NQR_line_MHz": 1.95}, "Ti4": {"Vzz_1e21_V_per_m2": -5.04, "asymmetry": 0.32, "isotope": "49Ti", "quadrupole_coupling_size_MHz": 30.1, "highest_NQR_line_MHz": 6.39}, "Ti5": {"Vzz_1e21_V_per_m2": -4.19, "asymmetry": 0.43, "isotope": "49Ti", "quadrupole_coupling_size_MHz": 25.0, "highest_NQR_line_MHz": 5.26}, "O1": {"Vzz_1e21_V_per_m2": 1.97, "asymmetry": 0.12, "isotope": "17O", "quadrupole_coupling_size_MHz": 1.22, "highest_NQR_line_MHz": 0.365}, "O2": {"Vzz_1e21_V_per_m2": 1.78, "asymmetry": 0.41, "isotope": "17O", "quadrupole_coupling_size_MHz": 1.1, "highest_NQR_line_MHz": 0.321}, "O3": {"Vzz_1e21_V_per_m2": 1.52, "asymmetry": 0.63, "isotope": "17O", "quadrupole_coupling_size_MHz": 0.939, "highest_NQR_line_MHz": 0.264}, "O4": {"Vzz_1e21_V_per_m2": 1.56, "asymmetry": 0.63, "isotope": "17O", "quadrupole_coupling_size_MHz": 0.963, "highest_NQR_line_MHz": 0.271}, "O5": {"Vzz_1e21_V_per_m2": -2.7, "asymmetry": 0.17, "isotope": "17O", "quadrupole_coupling_size_MHz": 1.67, "highest_NQR_line_MHz": 0.499}, "O6": {"Vzz_1e21_V_per_m2": 2.54, "asymmetry": 0.5, "isotope": "17O", "quadrupole_coupling_size_MHz": 1.57, "highest_NQR_line_MHz": 0.451}, "O7": {"Vzz_1e21_V_per_m2": 2.64, "asymmetry": 0.33, "isotope": "17O", "quadrupole_coupling_size_MHz": 1.63, "highest_NQR_line_MHz": 0.48}, "O8": {"Vzz_1e21_V_per_m2": -1.92, "asymmetry": 0.64, "isotope": "17O", "quadrupole_coupling_size_MHz": 1.19, "highest_NQR_line_MHz": 0.333}}}, "ground_state": {"method": "r²SCAN+U", "program": "dft", "energy_above_hull_meV_per_atom": 64, "magnetic_order": "antiferromagnetic"}, "notes_on_the_results": {"notes": ["By Löwdin's projections, Mn's d orbitals hold 5.27 electrons, and dxy + dx²−y² − (dxz + dyz)/2 − dz² is +0.07, with z along the axis of Vzz. These counts move charge from anions to cations, so they compare only between sites with like neighbours, and to about 0.03 electron. A positive imbalance makes Vzz more positive, but uneven p orbitals, which aren't counted, often outweigh it.", "Where the asymmetry is near 1, Vzz's sign and axis say little.", "The remaining notes are on the crystal's structure and ground state.", "The lowest calculated mixture of competing phases rests on the fitted energy of Mn, with which that metal's compounds are usually off by 0.1 eV for each of its atoms, and seldom by over 0.3. Alloys and other metal-rich compounds of Mn are left out in r²SCAN+U, and one of them might lower the mixture.", "In rougher runs, whose k-points may differ, another magnetic order lies only 1.7 meV per Mn above the one that is given, and has a gap in r²SCAN+U that is about 0.5 eV narrower."]}, "run_times": {"this_property": ["r²SCAN+U single point with electric field gradients (76 atoms, 48 k-points, spin-polarised): 5.4 min on 16 vCPUs (AMD EPYC).", "r²SCAN+U single point (76 atoms, 48 k-points, spin-polarised): 6.3 min on 16 vCPUs (AMD EPYC).", "Together these used 3.1 vCPU-hours."]}}